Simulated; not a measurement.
{"formula": "Au3Zn4", "space_group": "Immm", "property": "electric field gradients and quadrupole couplings", "method": {"name": "r²SCAN", "program": "dft", "known_error": "These runs use's own PAW data, which differ from the ground state's."}, "notes": ["The gradients are for atoms at rest. Vzz is the tensor's principal value of largest size. A coupling is the size of eQVzz/h, for the isotope's tabulated quadrupole moment Q (Stone, IAEA, INDC(NDS)-0833, 2021). A site's number counts its element's sites in the structure's order.", "Spin–orbit coupling is left out, which can move the gradients at and beside Au. In our tests it moved some heavy elements' by next to nothing, and Bi's in Bi₂Se₃ by over half."], "caution": "Some of these results are doubtful; see the notes after them.", "structure": {"cell": {"a": 3.21, "b": 3.439, "c": 19.661}, "sites": [["Au", "2a", 0, 0, 0], ["Au", "4i", 0, 0, 0.1477], ["Zn", "4i", 0, 0, 0.2852], ["Zn", "4i", 0, 0, 0.4279]], "relaxed_in": "r²SCAN", "starting_structure": "a calculated one from the Alexandria database"}, "values": {"sites": {"Au1": {"Vzz_1e21_V_per_m2": -14.1, "asymmetry": 0.15, "Vzz_axis": "along c (towards a neighbouring Au)", "isotope": "197Au", "quadrupole_coupling_size_MHz": 187, "highest_NQR_line_MHz": 93.7}, "Au2": {"Vzz_1e21_V_per_m2": -14.5, "asymmetry": 0.11, "Vzz_axis": "along c (along its bonds to Au and Zn)", "isotope": "197Au", "quadrupole_coupling_size_MHz": 192, "highest_NQR_line_MHz": 96.1}, "Zn1": {"Vzz_1e21_V_per_m2": -2.67, "asymmetry": 0.15, "isotope": "67Zn", "quadrupole_coupling_size_MHz": 7.87, "highest_NQR_line_MHz": 2.35}, "Zn2": {"Vzz_1e21_V_per_m2": null}}}, "ground_state": {"method": "r²SCAN", "program": "dft", "energy_above_hull_meV_per_atom": 17, "magnetic_order": "none"}, "notes_on_the_results": {"notes": ["In 10²¹ V/m², Vzz comes out as +0.21 (asymmetry 0.78) at Zn2. That isn't given as a value, since it changes much with the k-points.", "By Löwdin's projections in the DFT code, Au1's d orbitals hold 9.78 electrons, and dxy + dx²−y² − (dxz + dyz)/2 − dz² is +0.01, with z along the axis of Vzz; Au2's d orbitals hold 9.77 electrons, and dxy + dx²−y² − (dxz + dyz)/2 − dz² is +0.02, with z along the axis of Vzz. These counts move charge from anions to cations, so they compare only between sites with like neighbours, and to about 0.03 electron. A positive imbalance makes Vzz more positive, but uneven p orbitals, which aren't counted, often outweigh it.", "The gradient at Au1 and Au2 is less sure than the known error says. Those of linear gold(I) were 11 to 38% too small, and those of square-planar gold(III) up to 1.9 mm/s off, most of all where the measured one is near zero.", "At Zn1, a coarser mesh of k-points may change the gradient by up to a quarter, or by 0.04 × 10²¹ V/m² where it is small."]}, "run_times": {"this_property": ["r²SCAN single point with electric field gradients (7 atoms, 3,888 k-points): 1.8 min on 4 vCPUs (Intel Xeon).", "r²SCAN single point with electric field gradients on a coarser k-mesh as a check (7 atoms, 1,920 k-points): 56 s on 4 vCPUs (Intel Xeon).", "r²SCAN single point (7 atoms, 880 k-points): 47 s on 16 vCPUs (AMD EPYC).", "Together these used 23 vCPU-minutes."]}}